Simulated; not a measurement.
{"formula": "NpMoO4(OH)2", "space_group": "P-1", "property": "Mössbauer parameters", "of": {"nucleus": "237Np"}, "method": {"name": "r²SCAN", "program": "dft", "known_error": "In our tests its isomer shifts missed 6 measured ones by 6 mm/s on average, of a range of 92."}, "notes": ["The parameters are for atoms at rest. They are calculated with harder PAW data than usual. Velocities are for the γ ray of 59.54 keV. They are calculated without the U, on the structure and in the magnetic order that r²SCAN+U gave. The coupling is eQVzz, for the ground level's tabulated quadrupole moment Q of +3886 mb (Stone, IAEA, INDC(NDS)-0833, 2021).", "The isomer shift is against NpAl₂, from the density at the nucleus by a straight line that is fitted to the measured shifts of 6 sites. So few sites, of which only one is in a metal, make the known error itself unsure. The one of Np(VI) was missed by 16 mm/s when it was left out of the fit. We haven't compared this nucleus's calculated couplings with measured ones.", "Spin–orbit coupling is left out, which can move the gradients at and beside Np. In our tests it moved some heavy elements' by next to nothing, and Bi's in Bi₂Se₃ by over half.", "The gradients are those of the magnetic state, whose order, uneven filling of the orbitals or slight distortion can give a site a gradient or an asymmetry that the structure's symmetry forbids.", "The remaining notes are on the crystal's structure and ground state.", "The ground state's moments on neptunium are the spins alone, without the orbital moments that spin–orbit coupling brings. The real moments on neptunium, and their order, may be quite different, or they may vanish.", "The gap in r²SCAN+U may be too narrow, but a U on Mo or W can also open a gap in a crystal that is really a metal.", "r²SCAN+U can choose the wrong magnetic order, or give one to a crystal that really has none."], "caution": "The crystal's structure or ground state is in some doubt; see the notes after the results.", "values": {"sites": {"Np": {"isomer_shift_mm_per_s": -31, "quadrupole_coupling_mm_per_s": null}}}, "structure": {"cell": {"a": 4.866, "b": 5.358, "c": 5.685, "alpha": 63.55, "beta": 65.24, "gamma": 62.2}, "sites": [["Np", "1a", 0, 0, 0], ["Mo", "1h", 0.5, 0.5, 0.5], ["O", "2i", 0.1378, 0.4139, 0.7361], ["O", "2i", 0.2357, 0.8781, 0.2577], ["O", "2i", 0.45, 0.7339, 0.7315], ["H", "2i", 0.3403, 0.2947, 0.2623]], "relaxed_in": "r²SCAN+U (U = 1 eV on Np and 2.7 eV on Mo)", "starting_structure": "a calculated one from the Alexandria database"}, "ground_state": {"method": "r²SCAN+U", "program": "dft", "energy_above_hull_meV_per_atom": 91, "magnetic_order": "ferromagnetic"}, "notes_on_the_results": {"notes": ["At Np the calculation gives a quadrupole coupling eQVzz of +51.55 mm/s, from Vzz = +26.3 at 20° to its shortest bond (to O) and η = 0.30, with Vzz in 10²¹ V/m².", "No quadrupole coupling is given as a value, since the f shell may be partly filled, and this calculation can't be relied on for which of its orbitals are filled.", "No hyperfine field is given, since at Np it usually comes mostly from the 5f electrons' orbital moment, which needs spin–orbit coupling.", "The remaining notes are on the crystal's structure and ground state.", "The electrons with a U may settle in several states, and this is the lowest that a search found in this cell."]}, "run_times": {"this_property": ["r²SCAN single point (10 atoms, 80 k-points, spin-polarised): 37 s on 4 vCPUs (Intel Xeon).", "r²SCAN single point (10 atoms, 392 k-points, spin-polarised): 65 s on 16 vCPUs (Intel Xeon).", "r²SCAN single point with electric field gradients (10 atoms, 392 k-points, spin-polarised, 800 eV cutoff): 2.4 min on 16 vCPUs (AMD EPYC).", "Together these used 58 vCPU-minutes."]}}